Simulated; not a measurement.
{"formula": "Ba2CuSi2O7", "space_group": "C2/c", "property": "orbital make-up of the electronic states", "method": {"name": "r²SCAN, with Löwdin's projections of the states", "program": "our DFT code", "known_error": "In our tests on 61 crystals, our DFT code and VASP agreed within 0.05 eV on a centre and 1 point on a share nine times in ten, but another choice of orbitals often changes a share by 10 to 60% of itself, and typically moves a centre by 0.1 eV, or by 0.3 for an early metal's d and 0.7 for a metal's p."}, "notes": ["Our DFT code projects the states on free atoms' orbitals, made orthogonal by Löwdin's method, and our own script averages over energy, so counts and shares are approximate.", "A shell's centre is the mean energy of the middle 80% of its filled states, over all its element's atoms, and its marks are the means around their 10% and 90% points. Its count includes its share of the bonds, so a formally empty shell has one too.", "What a shell has below the lowest energy that is counted, as in the 2s bands of N, O and F, is left out, so its count can be short.", "Energies are from the valence-band top, and states are counted down to −12 eV, or −17 for Ba 5p. A shell may have gaps between its marks, so its centre is a mean and needn't be a level. Weight in a distant band can pull a mark far out, and the centre too.", "The shares of the highest filled and the lowest empty state are means over any states that are degenerate with them. Those within 0.3 eV can differ, since a flatter band nearby can outweigh that state.", "The rest of the states lies in shells that aren't named, such as most elements' outer s, or in no orbital, as between the atoms. Most metals' empty p shells aren't projected on, so their neighbours' counts and shares take in part of that weight.", "The empty d shell of Ba is projected on for the shares, and not for the counts.", "The d shell of Ba is wide enough to take in part of the neighbours' states, so its weight in the filled states can be too high.", "These states are calculated without spin–orbit coupling, which would split Ba 5p.", "The remaining notes are on the crystal's structure and ground state.", "A real form can lie above another if it is made at high pressure or temperature. DFT can also misrank two forms, as r²SCAN puts rutile above anatase, and hcp Co above bcc.", "r²SCAN can choose the wrong magnetic order, or give one to a crystal that really has none."], "caution": "The crystal's structure or ground state is in some doubt; see the notes after the results.", "values": {"filled_shells": {"Ba 5p": {"electrons_per_atom": 5.9, "centre_eV": -11.03, "lower_mark_eV": -11.2, "upper_mark_eV": -10.3}, "Cu 3d": {"electrons_per_atom": 9.2, "centre_eV": -1.65, "lower_mark_eV": -4.3, "upper_mark_eV": -0.2}, "Si 3p": {"electrons_per_atom": 0.9, "centre_eV": -4.5, "lower_mark_eV": -7.2, "upper_mark_eV": -2.1}, "O 2p": {"electrons_per_atom": 5.2, "centre_eV": -2.95, "lower_mark_eV": -5.8, "upper_mark_eV": -1.0}}, "shares_within_0.3_eV_of_the_valence_band_top_percent": {"Cu 3d": 61, "O 2p": 35, "Ba 5d": 1, "the rest": 3}, "shares_within_0.3_eV_of_the_conduction_band_bottom_percent": {"Cu 3d": 65, "O 2p": 29, "Ba 5d": 2, "Si 3p": 1, "the rest": 4}, "shares_of_the_highest_filled_state_percent": {"Cu 3d": 55, "O 2p": 42, "the rest": 2}, "shares_of_the_lowest_empty_state_percent": {"Cu 3d": 66, "O 2p": 27, "Ba 5d": 3, "Si 3p": 1, "the rest": 4}}, "structure": {"cell": {"a": 8.64, "b": 10.428, "c": 8.48, "beta": 109.4}, "sites": [["Ba", "8f", 0.23, 0.0433, 0.4692], ["Cu", "4e", 0, 0.7419, 0.25], ["Si", "8f", 0.1155, 0.2679, 0.1421], ["O", "4e", 0, 0.3258, 0.25], ["O", "8f", 0.0494, 0.3432, 0.9648], ["O", "8f", 0.1006, 0.1147, 0.1317], ["O", "8f", 0.2026, 0.1807, 0.7486]], "relaxed_in": "r²SCAN", "starting_structure": "a calculated one from the Materials Project"}, "ground_state": {"method": "r²SCAN", "program": "our DFT code", "energy_above_hull_meV_per_atom": 34, "magnetic_order": "antiferromagnetic"}, "notes_on_the_results": {"notes": ["The highest energy at which Ba 5p holds most of the states is −10.81 eV, and the next band begins 2.60 eV above that.", "The remaining notes are on the crystal's structure and ground state.", "Another structure of this formula, a measured one (COD 9014399) in space group P-42_1m, lies 10 meV per atom below the crystal.", "Without a U, the gap in r²SCAN of a compound with moments on an open d shell can be several times too narrow."]}, "run_times": {"this_property": ["Our DFT code, r²SCAN single point with density of states, 2 runs (24 atoms, 4×4×4 k-mesh, 567-point k-mesh for the density of states, spin-polarised): 3.2 to 3.5 min each on 16 vCPUs (AMD EPYC).", "Of these, the runs added for the analysis of the shells (methods run: r²SCAN) used 51 vCPU-minutes.", "Of these, the runs added for the analysis of the band edges (methods run: r²SCAN) used 57 vCPU-minutes.", "A calculation may also rest on runs that weren't added for it."]}}